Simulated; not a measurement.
{"formula": "TmZn", "space_group": "Pm-3m", "property": "surface energy and work function", "of": {"face": "(1 1 0)", "termination": "TmZn, with TmZn at 2.47 Å beneath it as cut"}, "method": {"name": "r²SCAN on a slab", "program": "our DFT code", "known_error": "In our r²SCAN tests, work functions were 0.2 eV too low on average and up to 0.7 (37 faces of 16 crystals), and five elements' mean surface energies within 21% of measurement; compounds' are untested."}, "notes": ["The surface stress is rough: in our test on one face of a metal, it went from 0.8 to 1.9 N/m with the mesh and the thickness.", "The cut breaks 23.2 Tm–Zn (3.02 Å) and 11.6 Tm–Tm (3.49 Å) bonds per nm², for the two new faces together.", "The slab is bare and stoichiometric. A learned potential (PET-OMat) chose its cut and starting positions, from which r²SCAN relaxed it. A reconstruction may have been missed, and no other thickness was tried.", "The remaining notes are on the crystal's structure and ground state.", "Tm is calculated as trivalent, with its 4f electrons held in the core, so their moment and levels are left out. Its PAW file is pslibrary's, regenerated with an added f projector that was set by agreement with VASP."], "values": {"surface_energy_J_per_m2": 1.28, "work_function_eV": 3.76, "tensile_surface_stress_averaged_over_directions_N_per_m": 1.2, "outer_atoms_move_out_from_slab_middle_A": {"Zn": -0.09, "Tm": -0.01}}, "structure": {"cell": {"a": 3.49}, "sites": [["Tm", "1a", 0, 0, 0], ["Zn", "1b", 0.5, 0.5, 0.5]], "relaxed_in": "r²SCAN", "starting_structure": "a measured one from the Crystallography Open Database", "slab": {"atoms": 12, "thickness_A": 14.8, "surface_cell": {"a": 3.49, "b": 4.94, "gamma": 90.0}}}, "ground_state": {"method": "r²SCAN", "program": "our DFT code", "energy_above_hull_meV_per_atom": 0, "magnetic_order_without_4f_moments": "none"}, "run_times": {"this_property": ["The learned potential PET-OMat, first guess at the structure, which DFT may not use (2 atoms): 7 s on 4 vCPUs (AMD EPYC).", "The learned potential PET-OMat, screening and relaxations of candidate slabs, 3 runs (at most 112 atoms): from 23 s (1 face) to 48 s (7 faces) on 16 vCPUs (AMD EPYC), summing to 95 s.", "Our DFT code, r²SCAN relaxation in a fixed cell, 3 runs (cell with vacuum): from 17 s (16 atoms, 64 k-points, 4 steps) to 60 s (32 atoms, 40 k-points, 4 steps) on 16 vCPUs (AMD EPYC), summing to 97 s.", "Our DFT code, r²SCAN relaxation in a fixed cell (8 atoms, 121 k-points, cell with vacuum, 3 steps): 25 s on 4 vCPUs (AMD EPYC).", "Our DFT code, r²SCAN single point, 3 runs (cell with vacuum): from 15 s (12 atoms, 176 k-points) to 56 s (32 atoms, 77 k-points) on 16 vCPUs (AMD EPYC), summing to 86 s.", "Our DFT code, r²SCAN single point, 5 runs: from 12 s (2 atoms, 4,864 k-points) to 43 s (4 atoms, 2,541 k-points) on 4 vCPUs (AMD EPYC), summing to 2.3 min.", "Together these used 85 vCPU-minutes.", "These runs were for 4 cuts of its faces together."]}}